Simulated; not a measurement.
{"formula": "Na4Ga3Ge3O12Cl", "space_group": "P-43n", "property": "elastic stiffness", "method": {"name": "r²SCAN, from the stresses under strains of about 1% with the atoms relaxed, at 0 K", "program": "dft", "known_error": "In our tests of r²SCAN on semiconductors and insulators without moments, the bulk modulus was typically 6% from the measured one (167 crystals), and the shear modulus 4%, mostly too high (57)."}, "notes": ["The constants are the independent ones, in Voigt's notation.", "The first three moduli are a polycrystal's, as Hill's means of Reuss's and Voigt's bounds, and they give the sound speeds and the Debye temperature. The hydrostatic bulk modulus is a single crystal's, in the limit of zero pressure. The minimum conductivity is Cahill's estimate of what vibrations alone would carry in the same solid fully disordered, at high temperature, and isn't the crystal's.", "An elastically stable crystal can still have unstable vibrations.", "The remaining notes are on the crystal's structure and ground state.", "The gap in r²SCAN is typically 20 to 30% too narrow, by our tests."], "structure": {"cell": {"a": 9.115}, "sites": [["Na", "8e", 0.1694, 0.1694, 0.1694], ["Ga", "6c", 0.25, 0.5, 0], ["Ge", "6d", 0.25, 0, 0.5], ["O", "24i", 0.0826, 0.3618, 0.6454], ["Cl", "2a", 0, 0, 0]], "relaxed_in": "r²SCAN", "starting_structure": "a calculated one from the Materials Cloud three-dimensional crystals database, as copied in the data set Massive Atomic Diversity"}, "values": {"bulk_modulus_GPa": 56.4, "shear_modulus_GPa": 20.8, "young_modulus_GPa": 55.4, "poisson_ratio": 0.34, "elastically_stable": true, "elastic_constants_GPa": {"C11": 75.6, "C12": 46.8, "C44": 26.5}, "density_g_per_cm3": 3.27, "hydrostatic_bulk_modulus_GPa": 56.4, "bulk_modulus_bounds_GPa": [56.4, 56.4], "shear_modulus_bounds_GPa": [19.8, 21.7], "universal_anisotropy_index": 0.46, "bulk_over_shear_modulus": 2.72, "young_moduli_along_x_y_z_GPa": [39.8, 39.8, 39.8], "linear_compressibilities_along_x_y_z_per_TPa": [5.91, 5.91, 5.91], "longitudinal_sound_speed_km_per_s": 5.07, "transverse_sound_speed_km_per_s": 2.52, "mean_sound_speed_km_per_s": 2.83, "debye_temperature_K": 331, "minimum_lattice_thermal_conductivity_W_per_m_K": 0.87}, "ground_state": {"method": "r²SCAN", "program": "dft", "energy_above_hull_meV_per_atom": 0, "magnetic_order": "none"}, "run_times": {"this_property": ["r²SCAN relaxation in a fixed cell for the elastic constants, 3 runs (46 atoms, 32 k-points): from 21 s (4 steps) to 56 s (5 steps) on 16 vCPUs (AMD EPYC), summing to 2.1 min."]}}